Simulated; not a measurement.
{"formula": "LiSi2BO6", "space_group": "Ibam", "property": "band gap", "method": {"name": "HSE06, without phonons or spin–orbit coupling, but for the values that name the coupling", "program": "dft"}, "notes": ["Coordinates of k are in the reciprocal axes of the conventional cell."], "caution": "The crystal's structure or ground state is in some doubt; see the notes after the results.", "values": {"band_gap_eV": 7.23, "gap_type": "indirect", "valence_top_at": "zone-boundary point k = (0, 1, 0)", "conduction_bottom_at": "Γ", "least_direct_gap_eV": 7.53, "least_direct_gap_at": "Γ", "band_gap_with_spin_orbit_eV": 7.23}, "structure": {"cell": {"a": 5.05, "b": 10.49, "c": 8.563}, "sites": [["Li", "4a", 0, 0, 0.25], ["Si", "8j", 0.2025, 0.3372, 0], ["B", "4b", 0.5, 0, 0.25], ["O", "8j", -0.0018, 0.7821, 0], ["O", "16k", 0.1815, 0.4226, 0.1559]], "relaxed_in": "r²SCAN", "starting_structure": "a calculated one from the Alexandria database"}, "ground_state": {"method": "r²SCAN", "program": "dft", "energy_above_hull_meV_per_atom": 13, "band_gap_eV": 6.0, "magnetic_order": "none"}, "notes_on_the_results": {"notes": ["Spin–orbit coupling doesn't change the gap in r²SCAN on this structure, and so is taken not to change HSE06's.", "The remaining notes are on the crystal's structure and ground state.", "Another structure of this formula, a measured one (COD 1511474) in space group P2_1, lies 12 meV per atom below the crystal."], "on_the_method": {"known_error": "In our tests on 19 crystals other than halides to which it gave over 6 eV, HSE06 missed the measured gap, mostly an edge of absorption, by 0.65 eV on average, and was usually too narrow."}}, "run_times": {"this_property": ["HSE06 single point (20 atoms, 32 k-points): 9 s on 16 vCPUs (Intel Xeon).", "r²SCAN+SOC single point with band energies (20 atoms, 45 k-points, with a search for the band edges over many further k-points): 13 s on 16 vCPUs (Intel Xeon).", "Together these used 5.9 vCPU-minutes.", "Of these, the runs added for a study of the band edges with spin–orbit coupling (methods run: r²SCAN+SOC) used 3.5 vCPU-minutes.", "A calculation may also rest on runs that weren't added for it."]}}